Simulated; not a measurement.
{"material": "amorphous Al₄₉Zn₄₀Si₁₁ oxide", "family": "silicate glasses and oxynitrides", "design": {"base": "Al", "second": "Zn", "second_percent": 40, "third": "Si", "third_percent": 11, "fourth": null, "fourth_percent": 0, "nitrogen": 0}, "nominal_atomic_percent": {"Al": 20.81, "O": 57.54, "Si": 4.67, "Zn": 16.99}, "method": "One cell of this glass, which learned potentials quenched from the melt and DFT then relaxed. One cell's values scatter about the glass's. Springs kept the hot anions from pairing. So fast a quench leaves more disorder than a real glass has, and the composition may really crystallise or unmix. VASP then calculated the cells in r²SCAN+rVV10 at one k-point, without spin. A cell counts as relaxed if no force is over 0.15 eV/Å. A learned potential proposes how the ions follow a strain or a field, and directions in which it slides are pinned. That can leave one cell's modulus a fifth too high. The moduli are Voigt's averages, an upper bound. Neighbours are counted within 1.32 times the cation's usual distance to its three nearest anions, and their means are over the cations. The mean bond length averages each kind of bond's median. The formation energy is from the elements' crystals and molecules, whose runs had their own cutoff and k-meshes, with no correction. The electrons' responses are plain r²SCAN's. The spectrum is of independent electrons on a finer mesh, with the empty bands raised by HSE06's shift. Tauc's line is fitted where α is 30,000 to 200,000 per cm, and no gap is given where it ends well below the cells' lowest transitions. The index is at 633 nm, from ε∞ in a finite field, with that spectrum's dispersion.", "check_against_measurements": {"summary": "Against measurements on dense films and bulk glasses of oxides and oxynitrides, this method's mean error, and its root-mean-square error in a change, were: density 1% low and 5% (45 cases); Young's modulus 18% low and 21% (29 cases); index 1% high and 3% (34 cases); dielectric constant κ 3% low and 37% (76 cases); Tauc gap 13% low and 23% (31 cases, and 1 with no value). Over amorphous materials of all sorts, they were 1% high and 2% for 50 bond lengths, and 1% high and 13% for 53 coordination numbers. No formation energy or thermal conductivity was compared.", "properties": {"density": {"bar": "met", "least_change_taken_as_resolved": "12%"}, "Young's modulus": {"bar": "missed, with an error in a change of 21% (23% among films), against a bar of 11% and 64% for predicting no change", "least_change_taken_as_resolved": "26%"}, "refractive index": {"bar": "missed, with an error in a change of 4.1% among films, against a bar of 3.5% and 19% for predicting no change", "least_change_taken_as_resolved": "7%"}, "dielectric constant κ": {"bar": "missed, with an error in a change of 37% (45% among films), against a bar of 15% and 90% for predicting no change", "least_change_taken_as_resolved": "57%"}, "Tauc gap": {"bar": "missed, with an error in a change of 23%, against a bar of 9% and 39% for predicting no change", "least_change_taken_as_resolved": "26%"}, "mean bond length": {"bar": "missed, with an error in a change of 2.7% among films, against a bar of 2% and 22% for predicting no change", "least_change_taken_as_resolved": "4%"}, "mean coordination number": {"bar": "missed, with an error in a change of 13% (15% among films), against a bar of 10% and 69% for predicting no change", "least_change_taken_as_resolved": "17%"}}}, "atoms_in_the_cell": {"Al": 20, "O": 57, "Si": 5, "Zn": 17}, "density_g_per_cm3": 3.776, "youngs_modulus_gpa": 102.308, "mean_coordination": 4.119, "mean_bond_length_angstrom": 1.83, "formation_energy_ev_per_atom": -2.604, "static_dielectric_constant": 10.044, "refractive_index": 1.725, "bulk_modulus_gpa": 92.912, "shear_modulus_gpa": 38.857, "electronic_dielectric_constant": 2.915, "hse06_gap_between_levels_at_gamma_ev": 4.148, "failures": [], "structure_from_the_learned_potential": {"cubic_cell_side_angstrom": 10.604, "positions_angstrom": {"Al": [[6.82, 9.834, 8.462], [3.509, 1.639, 7.408], [10.562, 5.306, 5.378], [7.357, 4.191, 9.243], [2.463, 3.488, 5.139], [2.932, 6.428, 6.244], [4.199, 2.466, 2.757], [9.632, 7.047, 2.84], [5.084, 4.951, 4.289], [8.911, 1.229, 9.554], [7.73, 8.842, 2.639], [8.399, 7.496, 5.671], [0.628, 8.434, 4.983], [2.958, 10.581, 1.798], [6.91, 2.018, 7.249], [6.745, 5.276, 6.714], [7.894, 3.217, 4.853], [9.368, 4.284, 2.867], [5.243, 8.805, 0.459], [6.833, 6.173, 1.759]], "O": [[5.904, 2.99, 9.881], [0.007, 5.59, 3.326], [5.712, 10.02, 9.85], [4.446, 7.465, 10.333], [1.81, 8.811, 8.557], [4.339, 5.624, 5.683], [8.101, 2.841, 3.118], [8.491, 5.746, 2.162], [4.345, 9.511, 1.766], [8.587, 2.902, 9.814], [10.424, 7.245, 8.324], [5.239, 1.732, 7.548], [10.287, 0.257, 8.913], [6.142, 9.549, 6.888], [10.246, 3.401, 1.651], [8.27, 7.714, 3.878], [3.235, 0.295, 6.347], [3.825, 4.376, 0.303], [5.056, 1.285, 3.68], [3.225, 1.72, 1.501], [2.461, 10.557, 3.503], [4.949, 8.803, 4.68], [10.192, 7.059, 5.492], [6.611, 8.028, 1.478], [9.217, 8.456, 1.653], [3.205, 6.7, 2.391], [0.635, 10.165, 5.334], [3.076, 1.269, 9.128], [0.508, 8.088, 3.253], [7.458, 3.662, 7.457], [8.69, 0.482, 0.552], [8.88, 5.327, 9.367], [7.629, 0.813, 8.356], [8.065, 8.731, 8.968], [2.779, 3.132, 6.832], [10.555, 0.546, 3.043], [1.158, 3.495, 9.655], [1.646, 10.12, 0.754], [10.544, 4.86, 7.187], [6.553, 4.347, 5.127], [4.264, 7.773, 7.109], [9.348, 4.175, 4.773], [7.536, 10.387, 3.326], [2.179, 7.865, 5.559], [1.755, 5.142, 5.264], [1.432, 6.741, 10.376], [6.493, 5.119, 0.383], [8.387, 6.139, 6.919], [5.677, 6.021, 3.042], [5.565, 3.144, 1.897], [3.757, 3.725, 3.91], [6.577, 7.107, 5.909], [7.607, 1.689, 5.655], [6.112, 5.428, 8.344], [1.453, 2.17, 4.587], [2.308, 6.202, 7.93], [8.808, 9.133, 6.205]], "Si": [[1.11, 0.641, 4.194], [5.484, 8.284, 6.128], [5.371, 3.93, 0.488], [9.553, 5.86, 8.017], [1.409, 7.258, 8.882]], "Zn": [[4.892, 6.729, 8.715], [1.531, 0.0, 9.504], [6.758, 1.476, 2.827], [4.15, 10.601, 4.689], [4.51, 7.809, 3.104], [1.635, 4.207, 8.008], [10.104, 3.978, 10.426], [8.072, 10.509, 5.179], [2.562, 2.76, 10.6], [8.71, 9.211, 0.012], [3.109, 6.247, 0.543], [0.316, 9.523, 1.939], [9.495, 1.661, 1.879], [1.731, 6.252, 3.255], [9.683, 9.335, 7.896], [2.732, 9.213, 6.926], [5.083, 1.258, 9.526]]}}, "structure_relaxed_by_dft": {"cubic_cell_side_angstrom": 10.594, "positions_angstrom": {"Al": [[6.828, 9.807, 8.446], [3.521, 1.649, 7.404], [10.544, 5.289, 5.37], [7.336, 4.185, 9.243], [2.474, 3.508, 5.14], [2.926, 6.445, 6.261], [4.183, 2.471, 2.756], [9.631, 7.029, 2.834], [5.082, 4.958, 4.278], [8.921, 1.238, 9.533], [7.729, 8.831, 2.609], [8.375, 7.481, 5.651], [0.572, 8.44, 5.023], [2.945, 10.572, 1.803], [6.924, 1.998, 7.227], [6.75, 5.254, 6.714], [7.881, 3.212, 4.82], [9.378, 4.277, 2.855], [5.235, 8.784, 0.447], [6.838, 6.16, 1.733]], "O": [[5.884, 2.978, 9.86], [0.016, 5.584, 3.327], [5.722, 9.995, 9.834], [4.428, 7.441, 10.325], [1.812, 8.805, 8.58], [4.309, 5.644, 5.644], [8.098, 2.847, 3.082], [8.494, 5.729, 2.145], [4.334, 9.504, 1.748], [8.56, 2.9, 9.827], [10.426, 7.233, 8.306], [5.252, 1.717, 7.522], [10.3, 0.302, 8.854], [6.137, 9.508, 6.888], [10.288, 3.393, 1.657], [8.252, 7.703, 3.857], [3.225, 0.307, 6.343], [3.816, 4.375, 0.317], [5.039, 1.287, 3.674], [3.199, 1.722, 1.515], [2.439, 10.545, 3.509], [4.933, 8.785, 4.672], [10.156, 7.028, 5.48], [6.604, 8.01, 1.456], [9.221, 8.428, 1.638], [3.172, 6.726, 2.407], [0.632, 10.175, 5.377], [3.082, 1.278, 9.121], [0.485, 8.094, 3.292], [7.46, 3.645, 7.459], [8.74, 0.459, 0.53], [8.867, 5.325, 9.362], [7.638, 0.798, 8.342], [8.094, 8.715, 8.93], [2.801, 3.15, 6.833], [10.501, 0.554, 3.107], [1.135, 3.496, 9.66], [1.612, 10.136, 0.773], [10.533, 4.847, 7.181], [6.539, 4.337, 5.126], [4.236, 7.758, 7.091], [9.334, 4.162, 4.762], [7.54, 10.388, 3.271], [2.121, 7.861, 5.596], [1.75, 5.152, 5.269], [1.395, 6.721, 10.392], [6.501, 5.095, 0.362], [8.37, 6.136, 6.916], [5.674, 5.995, 3.008], [5.563, 3.116, 1.886], [3.761, 3.731, 3.908], [6.563, 7.078, 5.889], [7.634, 1.682, 5.634], [6.09, 5.413, 8.333], [1.464, 2.183, 4.601], [2.323, 6.195, 7.953], [8.837, 9.122, 6.15]], "Si": [[1.106, 0.651, 4.225], [5.471, 8.257, 6.117], [5.362, 3.917, 0.483], [9.544, 5.858, 8.007], [1.405, 7.25, 8.897]], "Zn": [[4.82, 6.68, 8.696], [1.527, 0.023, 9.504], [6.737, 1.481, 2.805], [4.155, 10.59, 4.696], [4.522, 7.807, 3.078], [1.637, 4.187, 8.014], [10.073, 4.009, 10.435], [8.169, 10.526, 5.098], [2.536, 2.765, 0.017], [8.757, 9.173, 10.575], [3.083, 6.238, 0.573], [0.297, 9.529, 1.975], [9.514, 1.654, 1.865], [1.746, 6.302, 3.376], [9.693, 9.367, 7.846], [2.716, 9.222, 6.938], [5.088, 1.24, 9.519]]}}, "run_times": ["melt and quench on the learned potential PET-MAD-S 1.6 (with VASP's single points, to correct its pressure), 6 runs (97 to 103 atoms): 1,579 to 5,107 s each on 16 vCPUs (AMD EPYC, Intel Xeon).", "r²SCAN+rVV10 relaxation in VASP, 6 runs (97 to 103 atoms): 824 to 1,642 s each on 16 vCPUs (AMD EPYC).", "r²SCAN response to a field in VASP, 4 runs (97 to 101 atoms): 659 to 2,387 s each on 16 vCPUs (AMD EPYC, Intel Xeon).", "r²SCAN+rVV10 force constants in VASP, 4 runs (97 to 101 atoms): 843 to 1,770 s each on 16 vCPUs (AMD EPYC, Intel Xeon).", "r²SCAN+rVV10 elastic constants in VASP, 6 runs (97 to 103 atoms): 1,643 to 2,193 s each on 16 vCPUs (AMD EPYC, Intel Xeon).", "HSE06 levels in VASP, 4 runs (97 to 101 atoms): 109 to 265 s each on 16 vCPUs (AMD EPYC, Intel Xeon).", "r²SCAN optical spectrum in VASP, 4 runs (97 to 101 atoms): 1,054 to 1,271 s each on 16 vCPUs (AMD EPYC)."]}